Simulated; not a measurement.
{"material": "TaSi₂ on ZnSe(110)", "family": "semiconductors under one contact", "design": {"semiconductor": "ZnSe", "face": "(110)", "contact": "TaSi2"}, "name": "TaSi₂ on ZnSe(110)", "semiconductor": "ZnSe", "semiconductor_face": "(110)", "contact": "TaSi2", "contact_structure": "CrSi₂ type", "contact_space_group": "P6_222", "spin": "none, so any magnetic order is left out", "terminating_element": null, "segregated_element": null, "method": "Periodic cells of alternating semiconductor and contact, each with two interfaces and its own orientation of the contact, which takes the strain. The learned potential PET-MAD chose each cell's endings and arrangement. Our DFT code then relaxed all but the semiconductor's middle in r²SCAN (PAW, 480 eV). A barrier joins r²SCAN's Fermi level to the bulk's HSE06 band edges through the electrostatic potential in that middle, with spin–orbit coupling in the valence edge. It and the interface energy are means of the cell's two interfaces. The interface energy is against the bulk semiconductor and the strained contact, whose strain energy is the learned potential's, at the chemical potentials given, and against the pure element for any added atoms. A relaxation has settled once its forces are under 0.12 eV/Å and the next step promises under 0.03 eV, or once they are under 0.35 eV/Å and two steps have gained under 0.03 eV.", "check_against_measurements": {"summary": "The calculated electron barriers were compared with 84 published values, for cleanly laid metals and a few silicides on 16 semiconductors, and their difference between two semiconductors under one contact was 0.42 eV off (root mean square), or 0.38 eV without two partly finished cases. Diamond, SiC, GaN and ZnO were then set aside, as their barriers had been 0.6 to 1.2 eV off in separate checks of changing the contact, and on the other eleven it was 0.30 eV off, against 0.58 eV for predicting none, with barriers that were 0.16 eV too low on average, and nearly 0.4 eV on ZnS, ZnTe and CdTe. The difference between two contacts on one III–V crystal was worse than predicting none, and so was that between two nitrides or other such compounds on Si or Ge. On Ge, counting a later comparison, six of the seven contacts that were calculated under 0.35 eV measure 0.49 to 0.60. The ordered alloys, InAs, GaSb, AlSb, AlP, BP, BAs, BeTe, CdSe, the polar faces of CdS, compound contacts on any of these but Si and Ge, hole barriers, interface energies and the effect of changing the face are unchecked.", "properties": {"electron barrier": {"bar": "missed, with an error in a change of 0.42 eV, against a bar of 0.40 and 1.50 for predicting no change, once two partly finished cases are counted", "least_change_taken_as_resolved": "0.45 eV"}}, "failed": {"a barrier's change between two contacts on one III–V crystal": "an error in a change of 0.22 eV, against a bar of 0.40 and 0.17 for predicting no change", "a barrier's change between two nitrides or other such compounds on Si or Ge": "an error in a change of 0.36 eV, against a bar of 0.40 and 0.26 for predicting no change"}}, "notes": ["with one cell, the barrier is that of the arrangement found, and another search could give a different one", "every interface is clean and at 0 K; the search lets the outer 3 to 4 Å of each crystal mix, which for a reactive metal can take up most or all of the contact, as that may be only 11 Å thick", "the search is short and can miss the lowest arrangement, and the barriers have no image lowering or band bending", "the k-mesh is shifted to leave out the zone's centre, so states at a band's very edge aren't sampled; a negative barrier means that the Fermi level lies in the band, and its size is rough", "VASP supplied the band edges' small steps from the k-mesh to the true extrema, and the spin–orbit shift"], "caution": "Some of these results are doubtful; see the notes after them.", "electron_barrier_eV": 0.94, "hole_barrier_eV": 1.35, "hse06_band_gap_eV": 2.29, "interface_energy_J_per_m2": 1.57, "values_are": "means over the cells", "cells_without_a_result": 0, "barrier_standard_error_eV": 0.14, "barrier_standard_error_is": "from the 0.14 eV by which such a contact's cells usually scatter", "chemical_potentials_against_the_elements_eV": {"Zn": -0.85, "Se": -0.85, "Ta": -0.69, "Si": -0.35}, "cells": [{"contact_face": "(10-10)", "contact_strains_percent": [-0.2, -3.2], "area_angstrom2": 90.8, "formula": "Se53Si59Ta33Zn47", "electron_barrier_eV": 0.94, "hole_barrier_eV": 1.35, "interface_energy_J_per_m2": 1.57, "k_mesh": [4, 2, 1], "largest_force_eV_per_angstrom": 0.187, "relaxation_settled": true, "thickest_mixed_layer_angstrom": 0.0, "contact_atoms": 92, "contact_atoms_over_3.6_angstrom_from_the_semiconductors": 59, "structure_from_the_learned_potential": {"lattice_angstrom": [[8.015, 0.0, 0.0], [0.0, 11.334, 0.0], [3.668, 2.671, 40.433]], "species": ["Ta", "Ta", "Ta", "Si", "Si", "Si", "Si", "Si", "Si", "Si", "Si", "Si", "Ta", "Ta", "Ta", "Ta", "Ta", "Ta", "Si", "Si", "Se", "Se", "Se", "Zn", "Zn", "Se", "Se", "Se", "Se", "Se", "Se", "Zn", "Zn", "Zn", "Zn", "Zn", "Zn", "Zn", "Zn", "Se", "Se", "Se", "Se", "Se", "Se", "Se", "Se", "Zn", "Zn", "Zn", "Zn", "Se", "Se", "Se", "Se", "Zn", "Zn", "Zn", "Zn", "Se", "Se", "Se", "Se", "Zn", "Zn", "Zn", "Zn", "Se", "Se", "Se", "Se", "Zn", "Zn", "Zn", "Zn", "Se", "Se", "Se", "Se", "Zn", "Zn", "Zn", "Zn", "Se", "Se", "Se", "Se", "Zn", "Zn", "Zn", "Zn", "Se", "Se", "Se", "Se", "Zn", "Zn", "Zn", "Zn", "Se", "Se", "Se", "Se", "Zn", "Zn", "Zn", "Zn", "Zn", "Zn", "Zn", "Se", "Zn", "Se", "Se", "Se", "Se", "Se", "Zn", "Se", "Se", "Si", "Si", "Si", "Ta", "Ta", "Ta", "Ta", "Ta", "Ta", "Si", "Si", "Si", "Si", "Si", "Si", "Si", "Si", "Si", "Ta", "Ta", "Ta", "Si", "Si", "Si", "Si", "Si", "Si", "Si", "Si", "Si", "Ta", "Ta", "Ta", "Ta", "Ta", "Ta", "Si", "Si", "Si", "Si", "Si", "Si", "Si", "Si", "Si", "Ta", "Ta", "Ta", "Si", "Si", "Si", "Si", "Si", "Si", "Si", "Si", "Si", "Ta", "Ta", "Ta", "Ta", "Ta", "Ta", "Si", "Si", "Si", "Si", "Si", "Si", "Si", "Si", "Si"], "cartesian_positions_angstrom": [[7.558, 0.991, -16.24], [4.896, 4.769, -16.192], [2.18, 8.516, -16.177], [6.484, 10.053, -15.661], [3.302, 10.799, -15.62], [5.932, 7.064, -15.562], [1.136, 6.25, -15.524], [0.592, 3.203, -15.477], [3.823, 2.547, -15.442], [0.896, 10.465, -14.992], [3.518, 6.637, -14.909], [6.219, 2.892, -14.898], [7.788, 8.243, -14.285], [5.174, 0.564, -14.214], [7.31, 5.177, -14.202], [2.041, 1.265, -14.159], [4.65, 9.011, -14.16], [2.342, 4.369, -14.073], [7.636, 0.827, -13.509], [4.87, 5.324, -13.444], [2.204, 8.256, -13.361], [6.658, 9.909, -12.551], [3.466, 11.123, -12.456], [6.296, 2.688, -12.314], [6.392, 7.026, -12.317], [0.42, 4.255, -12.08], [3.899, 3.921, -11.888], [2.052, 7.192, -10.138], [1.919, 1.615, -10.069], [6.017, 1.528, -10.058], [6.031, 6.873, -9.958], [3.894, 0.252, -9.942], [0.201, 5.685, -9.942], [3.88, 5.663, -9.929], [0.023, 0.335, -9.548], [2.062, 8.433, -8.073], [5.984, 8.497, -8.049], [1.987, 2.825, -7.985], [6.012, 2.878, -7.99], [4.013, 9.959, -8.105], [0.009, 9.859, -8.012], [0.011, 4.249, -7.985], [3.985, 4.225, -7.975], [6.011, 7.084, -6.011], [6.011, 1.417, -6.011], [2.004, 7.084, -6.011], [2.004, 1.417, -6.011], [0.0, 0.0, -6.011], [0.0, 5.667, -6.011], [4.007, 0.0, -6.011], [4.007, 5.667, -6.011], [0.0, 9.918, -4.007], [0.0, 4.25, -4.007], [4.007, 9.918, -4.007], [4.007, 4.25, -4.007], [2.004, 2.834, -4.007], [2.004, 8.501, -4.007], [6.011, 2.834, -4.007], [6.011, 8.501, -4.007], [2.004, 1.417, -2.004], [2.004, 7.084, -2.004], [6.011, 1.417, -2.004], [6.011, 7.084, -2.004], [4.007, 5.667, -2.004], [4.007, 0.0, -2.004], [0.0, 5.667, -2.004], [0.0, 0.0, -2.004], [4.007, 4.25, 0.0], [4.007, 9.918, 0.0], [0.0, 4.25, 0.0], [0.0, 9.918, 0.0], [6.011, 8.501, 0.0], [6.011, 2.834, 0.0], [2.004, 8.501, 0.0], [2.004, 2.834, 0.0], [6.011, 7.084, 2.004], [6.011, 1.417, 2.004], [2.004, 7.084, 2.004], [2.004, 1.417, 2.004], [0.0, 0.0, 2.004], [0.0, 5.667, 2.004], [4.007, 0.0, 2.004], [4.007, 5.667, 2.004], [0.0, 9.918, 4.007], [0.0, 4.25, 4.007], [4.007, 9.918, 4.007], [4.007, 4.25, 4.007], [2.004, 2.834, 4.007], [2.004, 8.501, 4.007], [6.011, 2.834, 4.007], [6.011, 8.501, 4.007], [2.004, 1.417, 6.011], [2.004, 7.084, 6.011], [6.011, 1.417, 6.011], [6.011, 7.084, 6.011], [4.007, 5.667, 6.011], [4.007, 0.0, 6.011], [0.0, 5.667, 6.011], [0.0, 0.0, 6.011], [4.019, 4.268, 7.956], [8.012, 4.246, 7.98], [3.987, 9.835, 8.021], [0.006, 9.929, 8.11], [2.021, 2.863, 7.947], [5.985, 2.846, 7.99], [6.045, 8.497, 8.046], [1.981, 8.467, 8.059], [3.716, 11.416, 9.822], [0.022, 0.294, 9.904], [4.04, 5.523, 10.013], [5.818, 1.339, 9.896], [0.106, 5.528, 10.032], [1.96, 1.668, 9.984], [6.093, 6.944, 10.086], [2.095, 7.049, 10.185], [7.696, 3.805, 11.88], [3.635, 4.205, 11.979], [5.329, 2.544, 11.955], [3.51, 10.779, 12.288], [0.138, 11.394, 12.426], [6.131, 7.331, 12.486], [2.694, 7.478, 12.617], [0.395, 7.532, 13.268], [2.088, 1.297, 13.876], [4.355, 5.904, 13.888], [1.651, 9.684, 13.89], [4.638, 8.943, 13.898], [7.362, 5.276, 13.915], [7.16, 2.049, 13.925], [4.626, 1.746, 14.431], [1.86, 5.564, 14.579], [7.128, 9.383, 14.603], [5.647, 3.89, 15.165], [0.819, 3.372, 15.197], [3.425, 10.935, 15.328], [6.051, 7.191, 15.339], [2.993, 7.692, 15.357], [0.339, 11.491, 15.355], [3.223, 3.653, 15.962], [0.507, 7.438, 15.976], [5.879, 11.226, 15.986], [6.983, 2.156, 16.564], [1.614, 9.674, 16.603], [4.289, 5.894, 16.606], [2.139, 1.408, 16.579], [4.777, 8.974, 16.603], [7.459, 5.172, 16.586], [1.863, 5.547, 17.228], [4.559, 1.772, 17.212], [7.205, 9.328, 17.241], [0.752, 3.332, 18.007], [3.414, 10.889, 18.025], [6.081, 7.107, 18.036], [5.668, 3.985, 18.009], [0.331, 0.205, 18.027], [2.988, 7.754, 18.037], [3.207, 3.658, 18.742], [5.878, 11.213, 18.758], [0.525, 7.429, 18.775], [7.408, 5.265, 19.443], [2.073, 1.499, 19.423], [4.735, 9.045, 19.442], [7.016, 2.045, 19.425], [1.667, 9.594, 19.44], [4.343, 5.816, 19.447], [1.87, 5.546, 20.083], [4.543, 1.769, 20.066], [7.207, 9.323, 20.089], [5.634, 4.014, 20.731], [0.28, 0.236, 20.727], [2.958, 7.79, 20.741], [0.779, 3.307, 20.717], [3.452, 10.853, 20.729], [6.125, 7.078, 20.746], [0.534, 7.429, 21.403], [3.209, 3.661, 21.388], [5.876, 11.217, 21.396], [7.423, 5.229, 22.168], [2.082, 1.449, 22.123], [4.764, 8.994, 22.154], [4.333, 5.861, 22.17], [7.004, 2.097, 22.142], [1.636, 9.641, 22.145], [1.869, 5.556, 22.913], [4.546, 1.771, 22.893], [7.204, 9.303, 22.922], [6.066, 7.136, 23.621], [0.74, 3.406, 23.544], [3.392, 10.925, 23.512], [5.702, 3.937, 23.594], [0.322, 11.49, 23.554], [3.019, 7.717, 23.562]]}, "structure_relaxed_in_r2scan": {"lattice_angstrom": [[8.015, 0.0, 0.0], [0.0, 11.334, 0.0], [3.685, 2.508, 40.566]], "species": ["Ta", "Ta", "Ta", "Si", "Si", "Si", "Si", "Si", "Si", "Si", "Si", "Si", "Ta", "Ta", "Ta", "Ta", "Ta", "Ta", "Si", "Si", "Se", "Se", "Se", "Zn", "Zn", "Se", "Se", "Se", "Se", "Se", "Se", "Zn", "Zn", "Zn", "Zn", "Zn", "Zn", "Zn", "Zn", "Se", "Se", "Se", "Se", "Se", "Se", "Se", "Se", "Zn", "Zn", "Zn", "Zn", "Se", "Se", "Se", "Se", "Zn", "Zn", "Zn", "Zn", "Se", "Se", "Se", "Se", "Zn", "Zn", "Zn", "Zn", "Se", "Se", "Se", "Se", "Zn", "Zn", "Zn", "Zn", "Se", "Se", "Se", "Se", "Zn", "Zn", "Zn", "Zn", "Se", "Se", "Se", "Se", "Zn", "Zn", "Zn", "Zn", "Se", "Se", "Se", "Se", "Zn", "Zn", "Zn", "Zn", "Se", "Se", "Se", "Se", "Zn", "Zn", "Zn", "Zn", "Zn", "Zn", "Zn", "Se", "Zn", "Se", "Se", "Se", "Se", "Se", "Zn", "Se", "Se", "Si", "Si", "Si", "Ta", "Ta", "Ta", "Ta", "Ta", "Ta", "Si", "Si", "Si", "Si", "Si", "Si", "Si", "Si", "Si", "Ta", "Ta", "Ta", "Si", "Si", "Si", "Si", "Si", "Si", "Si", "Si", "Si", "Ta", "Ta", "Ta", "Ta", "Ta", "Ta", "Si", "Si", "Si", "Si", "Si", "Si", "Si", "Si", "Si", "Ta", "Ta", "Ta", "Si", "Si", "Si", "Si", "Si", "Si", "Si", "Si", "Si", "Ta", "Ta", "Ta", "Ta", "Ta", "Ta", "Si", "Si", "Si", "Si", "Si", "Si", "Si", "Si", "Si"], "cartesian_positions_angstrom": [[7.532, 1.156, -16.322], [4.871, 4.924, -16.273], [2.175, 8.672, -16.218], [6.48, 10.217, -15.64], [3.249, 10.975, -15.661], [5.88, 7.215, -15.567], [1.142, 6.39, -15.58], [0.583, 3.37, -15.556], [3.822, 2.683, -15.527], [0.851, 10.612, -14.987], [3.494, 6.81, -14.89], [6.212, 3.059, -14.978], [7.768, 8.326, -14.269], [5.171, 0.768, -14.314], [7.308, 5.335, -14.25], [2.01, 1.452, -14.188], [4.617, 9.201, -14.207], [2.312, 4.486, -14.108], [7.636, 0.971, -13.598], [4.823, 5.401, -13.535], [2.166, 8.447, -13.329], [6.46, 9.382, -12.339], [3.566, 11.337, -12.506], [6.274, 2.729, -12.33], [6.378, 6.942, -12.247], [0.416, 4.359, -12.135], [3.933, 3.919, -11.94], [2.063, 7.156, -10.133], [1.927, 1.61, -10.066], [6.056, 1.544, -10.056], [6.007, 6.744, -9.881], [3.935, 0.291, -9.949], [0.215, 5.667, -9.901], [3.847, 5.569, -9.947], [0.04, 0.321, -9.536], [2.081, 8.423, -8.087], [5.98, 8.474, -8.082], [1.991, 2.8, -7.988], [6.013, 2.875, -7.994], [4.027, 9.963, -8.119], [0.015, 9.84, -8.007], [0.027, 4.223, -7.956], [3.976, 4.194, -7.948], [6.011, 7.084, -6.011], [6.011, 1.417, -6.011], [2.004, 7.084, -6.011], [2.004, 1.417, -6.011], [0.0, 0.0, -6.011], [0.0, 5.667, -6.011], [4.007, 0.0, -6.011], [4.007, 5.667, -6.011], [0.0, 9.918, -4.007], [0.0, 4.25, -4.007], [4.007, 9.918, -4.007], [4.007, 4.25, -4.007], [2.004, 2.834, -4.007], [2.004, 8.501, -4.007], [6.011, 2.834, -4.007], [6.011, 8.501, -4.007], [2.004, 1.417, -2.004], [2.004, 7.084, -2.004], [6.011, 1.417, -2.004], [6.011, 7.084, -2.004], [4.007, 5.667, -2.004], [4.007, 0.0, -2.004], [0.0, 5.667, -2.004], [0.0, 0.0, -2.004], [4.007, 4.25, 0.0], [4.007, 9.918, 0.0], [0.0, 4.25, 0.0], [0.0, 9.918, 0.0], [6.011, 8.501, 0.0], [6.011, 2.834, 0.0], [2.004, 8.501, 0.0], [2.004, 2.834, 0.0], [6.011, 7.084, 2.004], [6.011, 1.417, 2.004], [2.004, 7.084, 2.004], [2.004, 1.417, 2.004], [0.0, 0.0, 2.004], [0.0, 5.667, 2.004], [4.007, 0.0, 2.004], [4.007, 5.667, 2.004], [0.0, 9.918, 4.007], [0.0, 4.25, 4.007], [4.007, 9.918, 4.007], [4.007, 4.25, 4.007], [2.004, 2.834, 4.007], [2.004, 8.501, 4.007], [6.011, 2.834, 4.007], [6.011, 8.501, 4.007], [2.004, 1.417, 6.011], [2.004, 7.084, 6.011], [6.011, 1.417, 6.011], [6.011, 7.084, 6.011], [4.007, 5.667, 6.011], [4.007, 0.0, 6.011], [0.0, 5.667, 6.011], [0.0, 0.0, 6.011], [4.018, 4.275, 7.951], [8.01, 4.239, 7.968], [3.981, 9.832, 8.01], [0.005, 9.939, 8.104], [2.025, 2.864, 7.96], [5.983, 2.85, 7.992], [6.046, 8.51, 8.044], [1.968, 8.472, 8.062], [3.708, 11.396, 9.832], [0.009, 0.304, 9.923], [4.065, 5.535, 10.014], [5.805, 1.34, 9.869], [0.06, 5.507, 10.03], [1.963, 1.668, 9.985], [6.1, 6.979, 10.082], [2.062, 7.024, 10.18], [7.68, 3.8, 11.898], [3.635, 4.235, 11.968], [5.324, 2.556, 11.935], [3.534, 10.78, 12.282], [0.102, 11.38, 12.419], [6.126, 7.341, 12.492], [2.619, 7.437, 12.596], [0.372, 7.541, 13.281], [2.047, 1.298, 13.865], [4.392, 5.926, 13.888], [1.67, 9.677, 13.906], [4.598, 8.944, 13.908], [7.347, 5.289, 13.927], [7.162, 2.047, 13.926], [4.602, 1.761, 14.402], [1.881, 5.549, 14.572], [7.119, 9.399, 14.569], [5.667, 3.888, 15.192], [0.828, 3.387, 15.142], [3.397, 10.957, 15.305], [6.055, 7.232, 15.316], [2.99, 7.683, 15.348], [0.336, 11.458, 15.343], [3.219, 3.652, 15.946], [0.508, 7.429, 15.973], [5.876, 11.23, 15.958], [6.993, 2.161, 16.566], [1.636, 9.666, 16.606], [4.31, 5.897, 16.594], [2.113, 1.411, 16.573], [4.767, 8.971, 16.606], [7.44, 5.161, 16.574], [1.868, 5.541, 17.241], [4.549, 1.769, 17.223], [7.204, 9.33, 17.248], [0.756, 3.33, 18.038], [3.423, 10.892, 18.051], [6.088, 7.109, 18.055], [5.652, 3.982, 18.037], [0.322, 0.204, 18.048], [2.99, 7.751, 18.062], [3.202, 3.653, 18.777], [5.88, 11.214, 18.784], [0.529, 7.429, 18.792], [7.405, 5.26, 19.465], [2.066, 1.492, 19.461], [4.731, 9.046, 19.478], [7.017, 2.046, 19.454], [1.675, 9.599, 19.475], [4.347, 5.814, 19.479], [1.869, 5.546, 20.125], [4.541, 1.762, 20.111], [7.211, 9.321, 20.134], [5.63, 4.007, 20.774], [0.279, 0.238, 20.773], [2.954, 7.795, 20.786], [0.784, 3.293, 20.762], [3.452, 10.849, 20.78], [6.123, 7.072, 20.776], [0.532, 7.433, 21.448], [3.203, 3.653, 21.436], [5.872, 11.209, 21.439], [7.416, 5.223, 22.205], [2.089, 1.434, 22.195], [4.762, 8.993, 22.212], [4.334, 5.864, 22.218], [6.989, 2.095, 22.197], [1.639, 9.646, 22.21], [1.866, 5.562, 22.942], [4.545, 1.752, 22.967], [7.203, 9.317, 22.975], [6.07, 7.122, 23.692], [0.727, 3.372, 23.611], [3.4, 10.901, 23.638], [5.696, 3.958, 23.672], [0.327, 11.519, 23.656], [3.022, 7.721, 23.656]]}}], "notes_on_the_results": {"notes": ["in cell 1 the two interfaces together are rich in the semiconductor's anions, as the search could choose among a face's endings and add atoms; a real contact with fewer to draw on could have another barrier", "the chemical potentials given are in the middle of the range that the two crystals allow; the search could add or remove atoms at those, as if from a reservoir, and the interface energy includes what that gained; had the two crystals been their only source, with pure elements left over, the same cells would give about 2.2 J/m², or less if those elements reacted in turn", "the calculated gap is 0.2 to 0.4 eV narrower than the measured one"]}, "run_times": ["structure search with the learned potential PET-MAD, 3 runs (140 to 221 atoms): 666 to 1,505 s each on 16 vCPUs (AMD EPYC).", "r²SCAN relaxation in our DFT code (192 atoms): 900 s on 16 vCPUs (AMD EPYC).", "r²SCAN single point in our DFT code (192 atoms): 343 s on 60 vCPUs (AMD EPYC)."]}